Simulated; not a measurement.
{"formula": "Fe2Ni5Pt4", "space_group": "C2/m", "property": "magnetocrystalline anisotropy and orbital moments", "method": {"name": "r²SCAN with spin–orbit coupling, in the projected form, by second variation, summed by tetrahedra", "program": "dft", "known_error": "On 20 ferromagnetic metals in our tests, given their measured structures and orders, it had the measured easy direction for 16 and the anisotropy constant within a factor of two for 10, but another order can reverse its sign. r²SCAN has no unique form for spins that can tilt. On 60 random magnets with small cells, in the DFT code but with smearing, older PAW data and coarser k-meshes, the spin–orbit part in its multicollinear form, which we trust less, differed from the projected form's by a median of 21%, and had the other sign for 6. In the projected form, second variation came within 10% of self-consistent runs for 56 of the 58 of those that had both."}, "notes": ["The anisotropy field is 2K/M, the magnetic hardness is √(K/μ₀M²), and the bound on the energy product is for a coercivity as large as that field.", "With so heavy an element, second variation can be a third off a self-consistent result.", "The anisotropy is for 0 K, and includes the dipolar energy. We haven't tested the orbital moments against measurements.", "An element's sites are numbered as they come in the structure.", "The remaining notes are on the crystal's structure and ground state.", "r²SCAN puts the magnetic metals Cr, Fe and Co too low in energy beside many of their compounds, so one that has been made can seem unstable, most of all where that element is among its competing phases.", "r²SCAN can give a metal moments that are too large, or that the real one lacks, and can choose the wrong order."], "values": {"anisotropy_constant_MJ_per_m3": 1.97, "anisotropy_energy_meV_per_magnetic_atom": 0.25, "easy_axis": "[−0.08 0 1]", "hard_axis": "b", "direction_is_clear_of_the_k_point_error": true, "anisotropy_field_T": 5.1, "magnetic_hardness_parameter": 1.62, "bound_on_the_energy_product_kJ_per_m3": 187, "spin_magnetisation_T": 0.97, "orbital_moments_μB": {"spins along [−0.08 0 1]": {"Fe": 0.078, "Ni1": 0.058, "Ni2": 0.04, "Ni3": 0.041, "Pt1": 0.072, "Pt2": 0.072}, "spins along [1 0 0.95]": {"Fe": 0.065, "Ni1": 0.037, "Ni2": 0.029, "Ni3": 0.036, "Pt1": 0.091, "Pt2": 0.073}}}, "structure": {"cell": {"a": 13.42, "b": 3.725, "c": 5.767, "beta": 103.47}, "sites": [["Fe", "4i", 0.0984, 0, 0.4491], ["Ni", "2a", 0, 0, 0], ["Ni", "4i", 0.2719, 0, 0.3756], ["Ni", "4i", 0.3631, 0, 0.8102], ["Pt", "4i", 0.183, 0, 0.9036], ["Pt", "4i", 0.4584, 0, 0.2677]], "relaxed_in": "r²SCAN", "starting_structure": "a calculated one from the Alexandria database"}, "ground_state": {"method": "r²SCAN", "program": "dft", "energy_above_hull_meV_per_atom": 63, "magnetic_order": "ferromagnetic"}, "notes_on_the_results": {"notes": ["Spin–orbit coupling is added to the collinear state by second variation. In r²SCAN the spin moments within atomic spheres are Fe 3.28, Ni1 0.90, Ni2 0.87, Ni3 0.89, Pt1 0.30, Pt2 0.33 μB. The magnetic atoms are taken to be those of Fe, Ni1, Ni2 and Ni3.", "The easiest direction is [−0.08 0 1]. Spins along [1 0 0.95] cost 0.246 meV per magnetic atom more, and along b, the hardest, 0.468. The barrier between the first two is K = 1.97 MJ/m³, to within about 0.11 from the k-points and how they are summed.", "In meV per magnetic atom, the energy along [1 0 0.95] less that along [−0.08 0 1] is made of +0.279 from spin–orbit coupling in second variation with smearing, −0.028 from removing the smearing and −0.006 from the dipolar fields between the atoms (without a sample's shape). Half the change in each element's spin–orbit energy is Fe +0.003, Ni +0.040, Pt +0.258. That splits what two elements cause together equally between them, and would add up to the first part if second order were exact.", "Orbital moments are means over a site's atoms, projected on orthogonalised (Löwdin) atomic orbitals, in second variation, and positive where parallel to the atom's spin.", "The dipolar part is summed over the spin density of the run without spin–orbit coupling. It leaves out each atom's field on itself, taking an atom to be all the points that lie nearest to it.", "In its projected form, r²SCAN sees the spin density only along the direction that is being tested, so a tilt of the spins away from that direction has no exchange field.", "The finest k-mesh has 8,505 points. The directions' energies are summed on it by tetrahedra, which have no smearing but converge more slowly with the k-mesh. The density, the spin and orbital moments and the elements' shares have a Gaussian smearing of 0.1 eV. The PAW data and the cutoff, of 627 eV, are the defaults of the DFT code."]}, "run_times": {"this_property": ["r²SCAN single point (11 atoms, 315 k-points, spin-polarised): 37 s on 8 vCPUs (Intel Xeon).", "NumPy and SciPy, dipolar sum over the spin density: 4 s on 8 vCPUs (Intel Xeon).", "r²SCAN single point with force-theorem magnetic anisotropy, continued from the converged state, 2 runs (11 atoms, 315 k-points, spin-polarised): 6.3 min (2,520-point k-mesh for the non-self-consistent bands) and 19 min (8,505-point k-mesh for the non-self-consistent bands) on 8 vCPUs (Intel Xeon).", "Together these used 3.4 vCPU-hours."]}}